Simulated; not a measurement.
{"formula": "CdZnO2", "space_group": "P3m1", "property": "effective masses", "method": {"name": "r²SCAN without spin–orbit coupling or phonons, as the bare bands' conductivity masses, averaged over each edge's carriers at 300 K", "program": "The DFT code and BoltzTraP2 26.3.1"}, "notes": ["A carrier's mass is the harmonic mean over directions.", "The distance to the next band is the least at one k-point, among the states within 0.1 eV of the edge.", "The remaining notes are on the crystal's structure and ground state.", "The gap of an oxide of Zn, Cd, In or tetravalent Sn in r²SCAN is often half the real one."], "caution": "Some of these results are doubtful; see the notes after them.", "structure": {"cell": {"a": 3.381, "c": 5.623}, "sites": [["Cd", "1a", 0, 0, 0], ["Zn", "1b", "1/3", "2/3", 0.4928], ["O", "1a", 0, 0, 0.391], ["O", "1b", "1/3", "2/3", 0.8371]], "relaxed_in": "r²SCAN", "starting_structure": "a calculated one from the Materials Project"}, "values": {"electron_mass_mₑ": 0.12, "electron_density_of_states_mass_mₑ": 0.11, "effective_density_of_conduction_states_at_300_K_per_cm3": 9.4e+17, "conduction_bottom_at": "Γ", "distance_to_the_next_conduction_band_eV": 4.68, "hole_mass_mₑ": 2.2, "hole_masses_by_direction_mₑ": {"in the ab plane": 2.0, "along c": 2.6}, "hole_density_of_states_mass_mₑ": 3.4, "effective_density_of_valence_states_at_300_K_per_cm3": 1.5e+20, "valence_top_at": "Γ", "distance_to_the_next_valence_band_eV": 0.0}, "ground_state": {"method": "r²SCAN", "program": "dft", "energy_above_hull_meV_per_atom": 92, "magnetic_order": "none"}, "notes_on_the_results": {"notes": ["Two bands meet at the valence top.", "The gap of these bands, 0.43 eV, is well under HSE06's with spin–orbit coupling, 1.48, so a light band's mass is probably too light.", "The remaining notes are on the crystal's structure and ground state.", "Another structure of this formula, one from Alexandria in space group Pna2_1, lies 51 meV per atom below the crystal."], "on_the_method": {"known_error": "These bands' gap is far from HSE06's, which our tests don't cover, and a light band's mass can then be off by a factor of two or more."}}, "run_times": {"this_property": ["r²SCAN single point with band energies, 6 runs (4 atoms, 450 k-points): from 7 s (bands at 34 k-points) to 11 s (bands at 320 k-points) on 4 vCPUs (AMD EPYC), summing to 52 s.", "BoltzTraP2, band interpolation and Boltzmann transport (4 atoms, 4 bands, 314 irreducible k-points): 45 s on 4 vCPUs (Intel Xeon).", "Together these used 6.5 vCPU-minutes."]}}